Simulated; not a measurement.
{"formula": "Mg2GeO4", "space_group": "Pnma", "property": "point defect", "of": {"defect": "Al on Mg's site", "site": ["Mg", "4c", 0.2243, 0.25, 0.4928]}, "method": {"name": "r²SCAN supercell at one k-point, searched from several starting structures in PBEsol, corrected for its size, and set against HSE06's band edges", "program": "VASP 6.6.1, with our DFT code for the band edges and the permittivity, and pydefect 0.10.1 for the correction", "known_error": "Twenty donors' levels were 0.15 eV from measured ones on average, but the seven deeper than 0.1 eV were 0.4 off and the worst 1.4; formation energies were 0.5 eV off for Schottky and Frenkel pairs, nearly all in halides, and a like calculation of neutral oxygen vacancies was 0.8 eV off."}, "notes": ["The remaining notes are on the crystal's structure and ground state.", "A real form can lie above another if it is made at high pressure or temperature. DFT can also misrank two forms, as r²SCAN puts rutile above anatase, and hcp Co above bcc.", "The gap in r²SCAN is typically 20 to 30% too narrow, by our tests."], "caution": "Some of these results are doubtful; see the notes after them.", "structure": {"cell": {"a": 10.292, "b": 6.023, "c": 4.913}, "sites": [["Mg", "4a", 0, 0, 0], ["Mg", "4c", 0.2243, 0.25, 0.4928], ["Ge", "4c", 0.4053, 0.25, 0.9356], ["O", "4c", 0.06, 0.25, 0.7292], ["O", "4c", 0.4082, 0.25, 0.2883], ["O", "8d", 0.1647, 0.521, 0.2661]], "relaxed_in": "r²SCAN", "starting_structure": "a calculated one from the Materials Project"}, "values": {"host_band_gap_eV": 5.47, "stable_charges": [1, 0], "further_charges_may_be_stable": true, "transition_levels": [{"charges": "+1/0", "above_valence_band_eV": null, "below_conduction_band_eV": null}], "formation_energy_with_fermi_level_at_valence_band_top_eV": {"+1": -2.81, "0": null, "-1": 7.66}, "formation_energy_with_fermi_level_in_mid_gap_eV": -0.08, "growth_for_these_energies": {"favours_the_defect": "most", "chemical_potentials_from_elements_at_0_K_eV": {"Al": -4.1, "Mg": -3.26}, "in_equilibrium_with": ["elemental Ge", "solid MgGeO₃ from the Materials Project", "solid MgAl₂O₄ from the Materials Project"]}, "unpaired_electrons": {"+1": 0, "0": 1}}, "ground_state": {"method": "r²SCAN", "program": "our DFT code", "energy_above_hull_meV_per_atom": 18, "magnetic_order": "none"}, "notes_on_the_results": {"notes": ["Charges from +1 to −1 were calculated, in a supercell of 112 atoms whose images lie 11.5 Å apart. There, at one mean-value k-point, away from Γ, VASP relaxed ten defect structures with PBEsol, and then, with r²SCAN, the best at each charge that the defect held. A relaxation stops, often at its first step in the second functional, once it is predicted to gain under 4 meV more in the first or 8 meV in the second, and that gain is counted. One that runs out of steps may have up to 50 meV left. The size correction (after Kumagai and Oba) uses a static permittivity of 7.4 to 7.7 by axis. Of two sites it is on the one that is lowest at a charge of +1, by 0.02 eV in PBEsol. Its other charges were started only there, and on another site its levels may differ.", "Aligned by the mean electrostatic potential, HSE06's valence-band top lies 0.85 eV below r²SCAN's, and its conduction-band bottom 0.27 eV above r²SCAN's, whose gap is 4.35 eV with the supercell's settings. Unless it is said below, a deep level stays put while those edges move, so its depth changes by that edge's shift.", "It isn't known whether the defect can turn negative.", "At a charge of +1, it has 6 O at 1.92 to 2.06 Å, where Mg had 6 O at 2.05 to 2.24 Å. At a charge of 0 the defect has the localised electron. 36% of its orbital is on one Ge, with 50% in all on three O nearby. The Ge's 4 bonds to O, of 1.74 to 1.80 Å, lengthen by between 0.09 and 0.13 Å. The Ge moves 0.21 Å relative to those neighbours.", "At a charge of −1 it or the atoms near it can rearrange, but the best such structure that was found misses being stable by 0.17 eV where it comes nearest: it has 6 O at 1.90 to 2.03 Å, where Mg had 6 O at 2.05 to 2.24 Å, and one O atom has moved 1.1 Å off its site.", "The following capture's numbers are only for information, and aren't settled, since the energy of one of its two charges isn't. At a charge of 0 the defect can capture a hole from the valence-band top, which frees 4.83 eV. The atoms then move, by 2.7 amu^½ Å in mass-weighted distance, and give 1.83 eV to phonons, so the emission peaks at 3.00 eV. Of that relaxation, 0.35 eV is the correction for the cell's size, mostly for the ions' polarisation beyond it. The motion and its forces are only those within the cell. By the forces that set off that motion, the phonons' mean energy is 67 meV, and so the Huang–Rhys factor is 27. That makes the band 0.82 eV wide at half its height in the cold, and 0.89 eV at 300 K. The two states' parabolas cross 1.2 eV up, which is the classical barrier to capture without light. Any error in HSE06's gap passes into these energies.", "At a charge of −1 the extra electrons spread widely from each of the search's usual starting structures that settled in PBEsol, whose conduction band lies too low. So four distorted starting structures were relaxed again at a k-point where that band lies 0.85 eV higher. The lowest structure that kept those electrons localised was relaxed in r²SCAN at the usual k-point, and kept them there too.", "At a charge of 0 the electron is loosely trapped. In our tests such ones came out up to 1.1 eV deeper than in HSE06, so that charge's energy and levels aren't settled.", "These numbers aren't settled, and are only for information. With the Fermi level at the valence-band top, the formation energy came out at 2.01 eV at a charge of 0. A localised carrier's energy is from an orbital of the distorted cell without it, and moves with its band edge from r²SCAN to HSE06. Counted from the valence-band top, the runs put the level (+1/0) at 4.83 eV.", "O₂ is taken as no richer than at 1000 K and 1 bar, and all else is at 0 K. With the Fermi level less than 2.81 eV above the valence-band top its energy is below zero, so it would form until it had pushed the Fermi level back.", "Only the nearest neighbours are listed, so longer bonds may be left out. HSE06 often makes so wide a gap too narrow, by a few tenths of an eV or, in the widest, by over 2 eV, so levels may lie further from one edge or both than is given, and one just inside the true gap may be missed. The edges' error also passes into the formation energies of charged states, and of those with a shallow or localised carrier.", "The remaining notes are on the crystal's structure and ground state.", "The crystal lies 18 meV per atom above another structure of this formula, a measured one (COD 9010486) in space group Fd-3m."]}, "run_times": {"this_property": ["Our DFT code, r²SCAN single point (28 atoms, 36 k-points): 12 s on 4 vCPUs (AMD EPYC).", "Our DFT code, HSE06 single point (28 atoms, 16 k-points): 42 s on 16 vCPUs (AMD EPYC).", "Our DFT code, r²SCAN single point with band energies (28 atoms, 64 k-points, bands at 4 k-points): 22 s on 4 vCPUs (AMD EPYC).", "Our DFT code, r²SCAN DFPT Γ-point phonons, permittivity and Born charges with their ground state (28 atoms, 36 k-points, further k-points of its own for the field's response): 74 s on 16 vCPUs (AMD EPYC).", "pydefect, finite-size charge corrections, 16 runs: 2 to 4 s each on 4 vCPUs (AMD EPYC), summing to 42 s.", "Its runs, timed or not, include those on the perfect crystal, and any on an element, but not those behind its hull of competing phases."]}}